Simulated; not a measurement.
{"film": "amorphous In–Ga–Zn oxide (In:Ga:Zn = 3:2:1)", "defect": "an oxygen vacancy", "method": "Plane-wave PAW DFT in VASP 6.6.1, with the potentials In_d, Ga_d_GW, Zn, O and H, at 450 eV, in a periodic amorphous cell of about 72 metal atoms, made self-consistent at the one k-point (¼, ¼, ¼). Each run begins with a rough one in PBEsol, which in a charged cell gives a BRMIX warning, as it starts from neutral atoms. Every run is a single point at a structure that r²SCAN relaxed in our DFT code, in a cell that a learned potential had quenched. A defect's structure is a minimum from a search about one site. It needn't be the lowest there, nor its charge the stable one. The cell has one defect for about 100 O, and a uniform background cancels any charge. Its O are matched to the perfect film's by the least movement, which also names any vacant site, and a distance from the defect is from the nearest of that site and its H. The O K edge is the absorption of X-rays by one O's 1s electron, in the dipole approximation, as the mean of three polarisations. The cell is made self-consistent, without spin, with a whole 1s electron or half of one taken from that O and from the cell, in the meta-GGA r²SCAN or LAK. With that density held, the empty levels are found at four special k-points. A line's energy is its level, plus the cost in total energy of the whole hole in the same functional, plus one constant for each method, which puts crystalline ZnO's highest peak at 537.6 eV, the median of seven published spectra, which span 1.1 eV. Lines are Gaussians, 1 eV wide at half height, and there are no vibrations or excitations of a second electron. Everything is for 528 to 548 eV. The edge is where the cross-section first reaches 0.25 Mb, the mean energy is weighted by it, and a peak is a maximum that stands out by 3% of the highest. An initial-state shift is the depth of r²SCAN's 1s level with no hole, less the mean in the perfect cell. For that, the levels of the half of the atoms that lie furthest from the defect are aligned with the perfect cell's. The O is the hydroxyl's, or at a vacancy the one within 4 Å whose level the vacancy changes most, up or down. It's compared with the O at the same site of the perfect film. A film's spectrum would be the mean over all its O. In, Ga and Zn count as bonded to O within 2.65, 2.35 and 2.5 Å, and to H within 2.45, 2.2 and 2.25, and H to O within 1.3.", "film's_making": "The film is modelled by 8 cubic, periodic and stoichiometric cells of 174 atoms, with no surface and no hydrogen of their own. A learned potential cooled each from a melt, at 10 K/ps from 1,900 to 700 K, at no pressure. r²SCAN relaxed the cells to zero pressure, though a cube keeps a shear stress of about 1 GPa, and aged them: it put a vacancy (neutral, and +2) or a proton at each O, or a hydride beside each metal atom, relaxed, undid that and relaxed again, and kept any form that was over 0.04 eV lower with no O–O or metal–metal bond. A wider search can still find lower ones. A sputtered or ALD film isn't made so, and its structure may differ.", "known_errors": "At three sites in r²SCAN with a whole hole, a 3×3×3 mesh in place of the four k-points changed the cross-section by 1% on average, and moved the edge and peaks by at most 0.1 eV, though a faint peak can come or go. No larger cell was tried, and no second code has repeated a spectrum.", "lab_check": "Six measured peaks of crystalline β-Ga₂O₃, In₂O₃ and Mg(OH)₂ were compared with our nearest ones. On the scale that we had fixed beforehand, from the highest peaks of ZnO and MgO, r²SCAN's with a whole hole were 1.0 eV off on average, or 30% of the peaks' spacing, which misses our bar of 15%. That matched different peaks of MgO, so after seeing the spectra we set the scale here on ZnO alone. On it the miss is 0.5 eV (15%) with a whole hole in either functional, which is no fresh test. Half a hole does as well on the oxides, but gives no separate first peak in the hydroxide. The heights weren't checked, and we found no measured spectrum of a film like these or of a defect.", "series": "O K edges: oxygen vacancies in amorphous In–Ga–Zn oxide (In:Ga:Zn = 3:2:1)", "cell": {"name": "cell 1, site 157", "atoms_with_no_defect": "In36 Ga24 Zn12 O102", "side_Å": 13.07, "film's_density_g/cm³": 6.15}, "charge": "0", "metals_about_the_vacant_site_in_the_perfect_film": "In2GaZn", "atoms_within_4_Å_of_the_defect_or_described_below,_by_their_numbers_in_this_cell,_xyz_in_Å": "the vacant site: 0.00 0.00 0.00; Zn 70: 0.39 0.29 -1.61; Ga 48: -1.53 0.78 0.23; In 17: -0.11 -2.53 0.71; O 133: 2.23 1.40 -1.02; O 73: -1.99 0.70 2.08; In 7: 2.25 1.68 1.01; O 151: 1.21 1.05 2.62; O 110: 1.76 -2.07 1.47; O 85: -1.60 -0.67 -2.64; O 153: -2.01 2.37 -0.70; O 77: -2.10 -2.38 0.34; O 99: -0.58 -1.77 2.67; O 118: 1.20 -1.18 -2.80; O 137: -3.30 0.08 -0.16; O 127: -0.06 1.62 -3.04; In 19: -2.97 -1.61 -1.41; In 12: 1.30 -0.88 3.35; Zn 68: -0.75 3.10 -1.95; O 79: -0.55 -3.23 -1.90; Ga 47: -0.40 -1.99 -3.25", "O": "atom 153", "is": "the most changed O within 4 Å", "neighbours_(and_how_many_O_each_metal_has)": "Ga at 1.89 Å (3 O), Zn at 1.93 Å (4 O), In at 2.11 Å (5 O)", "from_the_defect_Å": 3.18, "in_the_perfect_film": "Ga at 1.85 Å (4 O), Zn at 1.95 Å (4 O), In at 2.16 Å (5 O)", "moved_from_there_Å": 0.11, "initial-state_shift_in_r²SCAN_eV": -0.37, "of_which_the_change_from_the_perfect_film_eV": -0.25, "absorption_in_the_perfect_film": {"cross-section_in_Mb_at_every_0.5_eV_from_528_eV": {"r²SCAN, whole hole": "0.00 0.00 0.00 0.00 0.00 0.02 0.08 0.25 0.54 0.74 0.75 0.80 0.86 0.87 0.86 0.75 0.56 0.49 0.54 0.63 0.72 0.70 0.60 0.60 0.62 0.60 0.54 0.45 0.40 0.40 0.40 0.38 0.39 0.41 0.41 0.41 0.39 0.35 0.33 0.33 0.34", "r²SCAN, half a hole": "0.00 0.00 0.00 0.00 0.02 0.05 0.13 0.29 0.52 0.62 0.65 0.82 0.97 0.98 0.95 0.82 0.67 0.62 0.65 0.78 0.87 0.81 0.76 0.74 0.74 0.75 0.67 0.56 0.51 0.51 0.48 0.47 0.48 0.49 0.50 0.48 0.43 0.39 0.38 0.38 0.37", "LAK, whole hole": "0.00 0.00 0.00 0.00 0.00 0.02 0.10 0.29 0.60 0.77 0.74 0.79 0.86 0.85 0.80 0.69 0.53 0.50 0.55 0.63 0.70 0.66 0.57 0.57 0.59 0.58 0.52 0.44 0.39 0.38 0.37 0.36 0.38 0.40 0.40 0.41 0.38 0.34 0.32 0.33 0.34"}, "peaks_in_eV_(and_Mb)": {"r²SCAN, whole hole": "534.3 (0.87), 538.1 (0.73), 540.0 (0.62), 545.3 (0.42)", "r²SCAN, half a hole": "534.2 (0.99), 538.0 (0.87), 544.9 (0.50)", "LAK, whole hole": "532.5 (0.77), 534.1 (0.86), 538.1 (0.70), 540.0 (0.59), 545.3 (0.41)"}, "edge_eV": {"r²SCAN, whole hole": 531.5, "r²SCAN, half a hole": 531.4, "LAK, whole hole": 531.42}, "mean_energy_eV": {"r²SCAN, whole hole": 538.53, "r²SCAN, half a hole": 538.74, "LAK, whole hole": 538.45}}, "absorption_with_the_defect": {"cross-section_in_Mb_at_every_0.5_eV_from_528_eV": {"r²SCAN, whole hole": "0.00 0.00 0.00 0.00 0.03 0.09 0.23 0.45 0.57 0.61 0.68 0.65 0.62 0.63 0.69 0.70 0.62 0.58 0.62 0.70 0.68 0.67 0.72 0.69 0.61 0.55 0.50 0.44 0.44 0.43 0.40 0.39 0.42 0.44 0.43 0.42 0.39 0.35 0.35 0.36 0.33", "r²SCAN, half a hole": "0.00 0.00 0.01 0.03 0.08 0.16 0.30 0.45 0.55 0.68 0.74 0.77 0.74 0.68 0.71 0.71 0.65 0.66 0.76 0.79 0.78 0.81 0.86 0.85 0.76 0.68 0.59 0.56 0.56 0.52 0.48 0.49 0.51 0.52 0.51 0.48 0.42 0.41 0.42 0.39 0.35", "LAK, whole hole": "0.00 0.00 0.00 0.01 0.04 0.11 0.27 0.47 0.56 0.64 0.70 0.63 0.60 0.61 0.66 0.66 0.60 0.58 0.62 0.68 0.64 0.64 0.68 0.66 0.59 0.53 0.48 0.43 0.41 0.40 0.38 0.38 0.41 0.43 0.42 0.40 0.37 0.34 0.35 0.36 0.33"}, "peaks_in_eV_(and_Mb)": {"r²SCAN, whole hole": "533.1 (0.68), 535.3 (0.71), 537.6 (0.70), 539.1 (0.72), 544.5 (0.44)", "r²SCAN, half a hole": "533.6 (0.78), 535.2 (0.72), 539.2 (0.87), 544.5 (0.52)", "LAK, whole hole": "532.9 (0.70), 535.3 (0.67), 537.5 (0.68), 539.1 (0.69), 544.4 (0.43)"}, "edge_eV": {"r²SCAN, whole hole": 531.05, "r²SCAN, half a hole": 530.84, "LAK, whole hole": 530.95}, "mean_energy_eV": {"r²SCAN, whole hole": 538.62, "r²SCAN, half a hole": 538.7, "LAK, whole hole": 538.54}}, "change_from_the_perfect_film_eV": {"edge": {"r²SCAN, whole hole": -0.45, "r²SCAN, half a hole": -0.55, "LAK, whole hole": -0.47}, "mean energy": {"r²SCAN, whole hole": 0.09, "r²SCAN, half a hole": -0.04, "LAK, whole hole": 0.09}}, "run_times": ["r²SCAN ground state, with core levels and field gradients, in VASP, 2 runs (173 to 174 atoms): 727 to 734 s each on 16 vCPUs (AMD EPYC, Intel Xeon).", "r²SCAN single point with a core hole, and its absorption at that density, in VASP, 2 runs (173 to 174 atoms): 1,715 to 2,431 s each on 16 vCPUs (AMD EPYC, Intel Xeon).", "r²SCAN single point with half a core hole, and its absorption at that density, in VASP, 2 runs (173 to 174 atoms): 2,109 to 2,383 s each on 16 vCPUs (AMD EPYC).", "LAK single point with a core hole, and its absorption at that density, in VASP, 2 runs (173 to 174 atoms): 2,192 to 2,394 s each on 16 vCPUs (Intel Xeon).", "LAK ground state, with core levels and field gradients, in VASP, 2 runs (173 to 174 atoms): 578 to 875 s each on 16 vCPUs (AMD EPYC, Intel Xeon)."]}